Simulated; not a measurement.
{"formula": "LaZnSbO", "space_group": "P4/nmm", "property": "doping limits", "method": {"name": "r²SCAN supercells of the charged native defects, at one k-point, corrected for their size, and set against HSE06's band edges", "program": "VASP 6.6.1, with our DFT code for the band edges and the permittivity, and pydefect 0.10.1 for the correction", "known_error": "Where two crystals' limits differed by 0.75 eV or more, the one with the lower value had reached the higher measured carrier density in 26 of 26 p-type pairs, mostly against three oxides, and 36 of 47 n-type ones, and in wide gaps the limits can be too hopeful by 0.7 eV or more."}, "notes": ["The limits are from vacancies of La, Zn, Sb and O; interstitial La, Zn, Sb and O; the antisites O on Sb, O on La, O on Zn, Sb on La, Sb on Zn, La on O, La on Sb, La on Zn, Zn on O, Zn on Sb, Sb on O and Zn on La. Net charges are in brackets, with any spin. With its electrons paired, each is taken at its usual charges, or, if it has none, at growing charges of both signs, up to one that is too great for it, and beyond 4 only as far as its ions' full charges lead. Unpaired electrons are tried where one of those states has a level for them. A listed state needn't be the defect's stable one anywhere in the gap, and at a high charge may include carriers that the host traps beside it. The supercell has 48 atoms, and its images lie 9.5 Å apart. There, at one mean-value k-point, away from Γ, VASP relaxed 138 defect structures with PBEsol, and then, with r²SCAN, each defect's best at each charge that it held. A relaxation stops, often at its first step in the second functional, once it is predicted to gain under 4 meV more in the first or 8 meV in the second, and that gain is counted. One that runs out of steps may have up to 50 meV left. The size correction (after Kumagai and Oba) uses a static permittivity of 24 to 26 by axis, from our DFT code's perturbation theory with r²SCAN. That functional gives this crystal a direct gap of only 0.20 eV, so the permittivity is a rough one, from a coarse k-mesh that avoids the points of high symmetry.", "A limit is the Fermi level at which the first of these native defects costs nothing, and says nothing of whether a dopant dissolves or is shallow.", "The remaining notes are on the crystal's structure and ground state.", "With spin–orbit coupling a gap in r²SCAN is usually too narrow, so it needn't be nearer the real one than the gap without."], "caution": "The crystal's structure or ground state is in some doubt; see the notes after the results.", "values": {"host_band_gap_eV": 0.58, "p_type_limit_above_valence_band_eV": -1.03, "n_type_limit_below_conduction_band_eV": 0.0, "growth_for_these_limits": "the best for each doping"}, "structure": {"origin_choice": 2, "cell": {"a": 4.228, "c": 9.602}, "sites": [["La", "2c", 0.25, 0.25, 0.3796], ["Zn", "2a", 0.75, 0.25, 0], ["Sb", "2c", 0.25, 0.25, 0.8226], ["O", "2b", 0.75, 0.25, 0.5]], "relaxed_in": "r²SCAN", "starting_structure": "a calculated one from the Materials Project"}, "ground_state": {"method": "r²SCAN", "program": "our DFT code", "energy_above_hull_meV_per_atom": 0, "magnetic_order": "none"}, "notes_on_the_results": {"notes": ["Aligned by the mean electrostatic potential, HSE06's valence-band top lies 0.17 eV below r²SCAN's, and its conduction-band bottom 0.23 eV above r²SCAN's, whose gap is 0.19 eV with the supercell's settings. Spin–orbit coupling is left out, and may narrow that gap by up to a few tenths of an eV. The chemical potentials are bounded by the crystal's competing phases, calculated in our DFT code with r²SCAN at 0 K, and by O₂ at 1000 K and 1 bar, with free energies from CODATA and the NIST-JANAF tables. Any lower form of its own formula is ignored.", "p-type limit: −1.03 eV, counted from the valence-band top into the gap, and so inside the band. Only with the Fermi level there would the Sb vacancy (3+) cost nothing. This is in the growth that favours p-type doping most, with chemical potentials, counted from the elements at 0 K, of −4.06 eV for La, −0.29 eV for Zn, 0.00 eV for Sb and −3.43 eV for O, in equilibrium with elemental Sb, solid ZnSb₂ (structure by analogy) and solid La₂O₃ from the Materials Project.", "In that growth, with the Fermi level at the valence-band top, the formation energies, in the order in which the donors would pin it, are 3.08 eV for the Sb vacancy (3+), 2.51 eV for interstitial Zn (2+), 2.72 eV for the O vacancy (2+), 4.20 eV for interstitial Sb (3+), 1.56 eV for the Sb vacancy (+), 7.23 eV for La on Sb (4+), 1.94 eV for Sb on Zn (+), 9.81 eV for La on O (5+), 4.04 eV for interstitial Sb (2+, spin 1/2), 6.50 eV for interstitial La (3+), 2.19 eV for O on Sb (+), 4.43 eV for Zn on O (2+), 2.24 eV for the O vacancy (+, spin 1/2), 6.98 eV for La on Sb (3+, spin 1/2), 9.37 eV for La on O (4+, spin 1/2), 2.44 eV for interstitial Zn (+, spin 1/2), 2.48 eV for Zn on Sb (+), 9.34 eV for La on O (3+), 3.13 eV for interstitial Sb (+), 6.55 eV for La on Sb (2+), 6.56 eV for interstitial La (2+, spin 1/2), 3.91 eV for La on Zn (+), 9.87 eV for La on O (2+, spin 1/2), 5.08 eV for Zn on O (+, spin 1/2), 6.88 eV for interstitial La (+, spin 1), 6.91 eV for La on Sb (+, spin 1/2) and 9.53 eV for La on O (+). Where a defect costs more at a greater charge, by these energies it never takes that charge with the Fermi level in the gap. Around the Sb vacancy (3+), its 4 nearest Zn (at first 2.71 Å away) move about 0.35 Å outwards.", "n-type limit: 0.00 eV, counted from the conduction-band bottom into the gap. With the Fermi level there, the Zn vacancy (2−) costs nothing. By HSE06's edges that is too near the edge to tell whether n-type doping is hindered. This is in the growth that favours n-type doping most, with chemical potentials, counted from the elements at 0 K, of −3.48 eV for La, 0.00 eV for Zn, −0.15 eV for Sb and −4.16 eV for O, in equilibrium with elemental Zn, solid ZnSb₂ (structure by analogy) and solid LaZn₁₃ from the Materials Project.", "In that growth, with the Fermi level at the conduction-band bottom, the formation energies, in the order in which the acceptors would pin it, are 0.00 eV for the Zn vacancy (2−), 1.35 eV for the La vacancy (3−), 1.83 eV for Zn on Sb (3−), 2.92 eV for the Sb vacancy (4−, spin 1/2), 2.26 eV for the Sb vacancy (3−), 3.44 eV for O on Zn (4−), 1.85 eV for Zn on Sb (2−, spin 1/2), 1.90 eV for the Sb vacancy (2−, spin 1/2), 2.19 eV for O on Zn (2−), 5.57 eV for Sb on La (5−, spin 1/2), 5.66 eV for O on La (5−), 4.64 eV for Sb on La (4−), 7.04 eV for Sb on La (6−), 3.74 eV for O on La (3−), 2.81 eV for interstitial O (2−), 4.31 eV for interstitial Sb (3−), 1.79 eV for the Sb vacancy (−), 3.59 eV for Sb on La (2−), 1.80 eV for Zn on La (−), 1.91 eV for Zn on Sb (−, spin 1), 8.73 eV for La on Sb (4−), 8.22 eV for La on Sb (3−, spin 1/2), 3.16 eV for Sb on La (−, spin 1/2), 3.22 eV for interstitial Sb (−), 6.47 eV for Zn on O (2−), 7.41 eV for La on Sb (2−, spin 1), 5.02 eV for Sb on O (−), 5.67 eV for Zn on O (−, spin 1/2) and 6.81 eV for La on Sb (−, spin 1/2). Where a defect costs more at a greater charge, by these energies it never takes that charge with the Fermi level in the gap. For a lower form of O on La (5−), a lower form of Sb on La (6−), La on O (−), La on O (3−) and Zn on O (4−) there is only a rough estimate from PBEsol, by which each would pin the Fermi level later. Around the Zn vacancy (2−), its 4 nearest Sb (at first 2.71 Å away) move by under 0.05 Å on average, and its 4 nearest Zn (at first 2.99 Å away) move about 0.2 Å inwards.", "The Sb vacancy (2+), O on La (+), O on Zn (2+), O on Zn (+), Sb on La (2+), Sb on La (+), Sb on Zn (3+), Sb on Zn (2+), La on Sb (6+), La on Sb (5+), Zn on O (4+), Zn on O (3+), Zn on Sb (3+), Zn on Sb (2+) and O on La (−) are left out, since each doesn't hold that charge here, and takes electrons from the valence band or from distant atoms. Interstitial Sb (2−) is left out, since it doesn't hold that charge here, and gives electrons to the conduction band or to distant atoms. Whether a defect holds a charge was tested only in PBEsol or r²SCAN, so a state that is left out might be held with the Fermi level between r²SCAN's band edge and HSE06's. Both limits lie beyond r²SCAN's own band edges, so such a state could pin the Fermi level sooner. A hole or an electron in a wide orbital that is made of a band's own states is taken to move with that band's edge from r²SCAN to HSE06. The formation energies above include that change, which is 0.34 eV for the O vacancy (2+), 0.34 eV for the Sb vacancy (3+), 0.34 eV for interstitial Sb (3+), 0.17 eV for interstitial Sb (2+, spin 1/2), 0.34 eV for interstitial Zn (2+), 0.17 eV for interstitial Zn (+, spin 1/2), 0.34 eV for La on Sb (4+), 0.17 eV for La on Sb (3+, spin 1/2), 0.34 eV for Zn on Sb (+), 0.45 eV for Sb on La (6−), 0.23 eV for Sb on La (5−, spin 1/2), 0.23 eV for La on Sb (3−, spin 1/2), 0.45 eV for Zn on O (2−), 0.23 eV for Zn on O (−, spin 1/2), 0.17 eV for Zn on Sb (−, spin 1) and 0.17 eV for Zn on Sb (2−, spin 1/2). Far inside a band, a charge state that wasn't calculated can form first. So may one that the defect doesn't hold at the band's edge. Such a limit can therefore be too hopeful, by up to about 1 eV.", "The remaining notes are on the crystal's structure and ground state.", "In r²SCAN, a gap as narrow as this crystal's is often half the real one, or less."]}, "run_times": {"this_property": ["Our DFT code, r²SCAN single point (8 atoms, 64 k-points): 8 s on 4 vCPUs (Intel Xeon).", "Our DFT code, HSE06 single point (8 atoms, 147 k-points): 2.0 min on 16 vCPUs (Intel Xeon).", "Our DFT code, HSE06 single point with band energies, 5 runs (8 atoms, 147 k-points): from 2.5 min (bands at 5 k-points) to 4.9 min (bands at 9 k-points) on 16 vCPUs (Intel Xeon), summing to 19 min.", "Our DFT code, r²SCAN single point with band energies (8 atoms, 147 k-points, bands at 4 k-points): 11 s on 4 vCPUs (Intel Xeon).", "Our DFT code, r²SCAN DFPT permittivity and Born charges with their ground state (8 atoms, 75 k-points): 5.6 min on 4 vCPUs (Intel Xeon).", "Our DFT code, r²SCAN DFPT Γ-point phonons with their ground state (8 atoms, 75 k-points): 6.2 min on 16 vCPUs (Intel Xeon).", "pydefect, finite-size charge corrections, 199 runs: 1 to 3 s each on 4 vCPUs, summing to 7.1 min.", "Its runs, timed or not, include those on the perfect crystal, and any on an element, but not those behind its hull of competing phases."]}}